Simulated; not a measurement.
{"step": "CH3OH* → CH2OH* + H*", "covered_by": "dmbd*, 2 in the cell, or 1.3 a nm²", "abbreviations": {"dmbd": "2,3-dimethylbutadiene, C6H10"}, "face": "Ru(0001)", "about": "Part of a network of reactions for the thermal atomic layer deposition of Ru on itself. The slab was cut from the crystal at rev-vdW-DF2's lattice (a = 2.711, c = 4.276 Å), and is 6.4 Å thick, with its lowest 50% of atoms held. In rev-vdW-DF2's tests of this slab with Cl, CO and an adatom, a finer k-mesh than the energies' moved an energy of adsorption by up to 0.01 eV (0.5%), a wider cell (where the site was the same) by 0.01 eV (0.6%), and more held layers by 0.07 eV (3.3%), where the percentages are of those energies' mean size.", "method": "Plane-wave PAW DFT in our DFT code. rev-vdW-DF2 made the structures and vibrations, from starts that learned potentials proposed, and r²SCAN+rVV10, optB88-vdW and RPBE are single points on those structures. optB88-vdW is close kin to rev-vdW-DF2, so their agreement shows little. RPBE has no dispersion, so it binds large fragments too weakly, to the slab and to each other. A star marks what is adsorbed. Energies are electronic, with no zero-point energy unless they say so. PET-MAD ran with D3 dispersion. The slab is Ru100, with its lowest 50 atoms held, in a cell of 1.59 nm² by 25 Å, with a dipole correction. Its k-mesh is 2×2 shifted for structures and 3×3 shifted for energies, which are extrapolated from a Gaussian smearing of 0.2 eV. Each energy had a search for lower electronic states. rev-vdW-DF2's also tested for a magnet, and the other methods have spin only where it found one. In a bond or a structure the slab's atoms are marked (s) and the layer's (l), and z is from the slab's highest atom under the layer alone. Atoms count as bonded within 1.22 times the sum of their covalent radii plus 0.1 Å, and hollows of different stacking aren't told apart. Wavenumbers are with the slab held still, so by the reduced mass the stretch of a bond to one of its atoms is too low, by up to about half where that atom is much the lighter. The layer is held still too, so the stretch of a heavy atom's bond to one of its light atoms can be several times too low. The layer's copies are spectators, and whatever the equation names is added to them. Every structure has that same count, which stay whole on the slab but are arranged anew, and its energy is taken against the layer alone, as its own search arranged it, which needn't be the lowest way. What is added can squeeze the spectators into the rest of a small cell, which can cost more than on a wide face at this coverage. Only a metal atom that is added, bare or in a complex, may bond to spectators, and not if one of its ligands is their like. Any other bond to one counts as another species, and so as another step. Whether such a layer would form, or last at a process's temperature, isn't tested here. Each reactant and product is at its lowest found, in a cell of its own with the whole layer.", "the_layer_alone_in_rev-vdW-DF2": {"copies_by_their_bonds": {"C to 1 Ru (×2); C to 2 Ru; C to 3 Ru; H to 1 Ru (×2)": 1, "C to 1 Ru (×3); C to 3 Ru": 1}}, "search": "The learned potential PET-MAD began 18 scans and 40 guesses with the bonds half made, tried tops in 112 further arrangements of the spectators, and refined the lowest. DFT tried 3 of its lowest paths, and a lower one may exist. Moves between sites, of the spectators too, are taken to be faster than the step.", "known_errors": ["Against 15 barriers of small molecules on Ru, Rh, Ir and NiAl, derived from measurements (three are those of functionals that match molecular beams, one of them RPBE), the mean absolute error was 0.41 eV (46% of the mean size) in rev-vdW-DF2, 0.50 (55%) in r²SCAN+rVV10, 0.35 (39%) in optB88-vdW and 0.16 (18%) in RPBE. On average rev-vdW-DF2 put the 7 from the gas 0.56 eV (77%) too low, the 5 splittings on the surface 0.29 eV (31%) too low and the 3 recombinations 0.28 eV (22%) too high. In rev-vdW-DF2, 29 differences between them of over 0.2 eV (0.87 on average) were 58% off, and 86% had the right sign. So rev-vdW-DF2 missed our pass mark (0.2 eV and 25%, with differences under 50% off and 85% right in sign). RPBE met it. Trends between faces are barely tested. No measured case had a halogen, a precursor or a large ligand, or was on Mo or a silicide.", "That check is of clean faces. Among spectators only two values were checked, water's binding among O on Ru and CO's barrier to burning among O on Rh (with 0.44 of a layer, against the measured 0.5), and the mean absolute error was 0.18 eV (20% of the mean size) in rev-vdW-DF2, 0.33 (37%) in r²SCAN+rVV10, 0.18 (21%) in optB88-vdW and 0.27 (30%) in RPBE. These are too few for a pass.", "A lower arrangement may exist. A fragment that is no step's reactant has seldom had such a start.", "Of 161 random states and tops on covered faces, a search twice as long from another seed found one lower by over 0.1 eV for 29 (18%), by 1.12 eV at most, and only a higher one for 25. It found one for 1 of the 2 that had none.", "In 14 random cases with no spin in the narrower cells, VASP's r²SCAN+rVV10 gave the saddles' heights over their two ends within 0.008 eV of this program's on average (1.0% of their mean size), and 0.04 eV at worst."], "outcome": "The top is a saddle that was converged on DFT's forces, with a negative curvature along its mode. DFT relaxations from its two sides gave the structures before and after it. Those could stop at 0.05 eV/Å, so either may be a shelf and no true minimum.", "top_above_the_reactants_eV": {"covered": {"rev-vdW-DF2": 0.68, "r²SCAN+rVV10": 0.68, "optB88-vdW": 0.79, "RPBE": 0.95, "range": "0.27 eV, 35% of their mean size (0.11 eV without RPBE)"}, "clean": {"rev-vdW-DF2": 0.66, "r²SCAN+rVV10": 0.64, "optB88-vdW": 0.77, "RPBE": 0.88}}, "top_above_the_free_molecule_eV": {"covered": {"rev-vdW-DF2": 0.05, "r²SCAN+rVV10": -0.09, "optB88-vdW": 0.12, "RPBE": 0.97, "range": "1.06 eV, 345% of their mean size (0.21 eV without RPBE)", "signs": "differ"}, "clean": {"rev-vdW-DF2": -0.1, "r²SCAN+rVV10": -0.27, "optB88-vdW": -0.01, "RPBE": 0.76}}, "top_above_the_products_eV": {"covered": {"rev-vdW-DF2": 0.9, "r²SCAN+rVV10": 0.94, "optB88-vdW": 0.85, "RPBE": 0.87, "range": "0.09 eV, 10% of their mean size (0.09 eV without RPBE)"}, "clean": {"rev-vdW-DF2": 0.91, "r²SCAN+rVV10": 0.99, "optB88-vdW": 0.87, "RPBE": 0.81}}, "reaction_energy_eV": {"covered": {"rev-vdW-DF2": -0.22, "r²SCAN+rVV10": -0.26, "optB88-vdW": -0.06, "RPBE": 0.07, "range": "0.33 eV, 216% of their mean size (0.20 eV without RPBE)", "signs": "differ, but only by RPBE's"}, "clean": {"rev-vdW-DF2": -0.25, "r²SCAN+rVV10": -0.35, "optB88-vdW": -0.1, "RPBE": 0.07}}, "rise_of_the_top_from_the_clean_face_eV": {"rev-vdW-DF2": 0.15, "r²SCAN+rVV10": 0.18, "optB88-vdW": 0.13, "RPBE": 0.21, "range": "0.08 eV, 48% of their mean size (0.05 eV without RPBE)", "signs": "agree"}, "rates": {"about": "By transition-state theory, at kT/h over the highest in free energy of the top and the two sides, with no tunnelling, diffusion or count of equivalent paths. Where two fragments meet, a constant is per site, and is to be multiplied by both coverages. The adsorbate's atoms vibrate harmonically on a rigid slab, with imaginary modes and those under 50 cm⁻¹ raised to that, which understates the entropy of what is loosely bound. They leave out the layer's own vibrations and the entropy of its arrangements.", "°C": [200, 300, 400], "forward": {"rev-vdW-DF2_zero_point_change_to_the_top_eV": -0.17, "rev-vdW-DF2_prefactor_over_the_top_at_300_°C_per_s": "7.2e+11", "log10_rate_constant_per_s": {"rev-vdW-DF2": [6.4, 7.3, 8.1], "r²SCAN+rVV10": [6.4, 7.3, 8.1], "optB88-vdW": [5.2, 6.4, 7.2], "RPBE": [3.5, 5.0, 6.1], "range": [2.9, 2.3, 2.0], "range_without_RPBE": [1.2, 0.9, 0.9]}}, "backward": {"rev-vdW-DF2_zero_point_change_to_the_top_eV": -0.02, "rev-vdW-DF2_prefactor_over_the_top_at_300_°C_per_s": "1.4e+13", "log10_rate_constant_per_s": {"rev-vdW-DF2": [3.7, 5.4, 6.6], "r²SCAN+rVV10": [3.3, 5.1, 6.3], "optB88-vdW": [4.3, 5.9, 7.0], "RPBE": [4.0, 5.6, 6.8], "range": [1.0, 0.8, 0.7], "range_without_RPBE": [1.0, 0.8, 0.7]}}, "from_the_gas": {"about": "Of an ideal gas that is trapped at every collision, and then either leaves or takes this step, on 15 sites a nm². It assumes a free way to where the path begins, which may be a ready hole in the layer, so the real chance may be orders of magnitude lower.", "collisions_per_site_and_s_at_10_Pa": [14000.0, 13000.0, 12000.0], "log10_chance_per_collision_if_the_way_in_is_free": {"rev-vdW-DF2": [-3.6, -3.6, -3.6], "r²SCAN+rVV10": [-2.1, -2.4, -2.5], "optB88-vdW": [-4.3, -4.2, -4.1], "RPBE": [-13.4, -11.7, -10.5], "range": [11.3, 9.3, 8.0], "range_without_RPBE": [2.2, 1.8, 1.6]}}}, "in_rev-vdW-DF2": {"apart": {"CH3OH*": "O to 1 Ru", "CH2OH*": "C to 1 Ru; O to 1 Ru", "H*": "H to 3 Ru"}, "along_the_path": {"before": {"eV_against_the_top_on_the_structures_mesh": -0.65, "parting_C1–H2_Å": 1.1, "bonded": "O to 1 Ru"}, "top": {"eV_against_the_top_on_the_structures_mesh": 0.0, "parting_C1–H2_Å": 1.48, "bonded": "C to 1 Ru; H to 1 Ru; O to 1 Ru"}, "after": {"eV_against_the_top_on_the_structures_mesh": -0.7, "parting_C1–H2_Å": 2.45, "bonded": "C to 1 Ru; H to 3 Ru; O to 1 Ru"}}, "at_the_top": {"bonds_to_the_slab_Å": {"C1–Ru(s)": [2.29], "H2–Ru(s)": [1.7], "O5–Ru(s)": [2.34]}, "own_bonds_Å": {"C1–H3": 1.1, "C1–H4": 1.1, "C1–O5": 1.45, "O5–H6": 0.99}, "bader_charge_e": -0.17, "bader_charges_e": {"C1": 0.27, "H2": -0.03, "H3": 0.06, "H4": 0.04, "O5": -1.05, "H6": 0.54}, "work_function_eV": {"the_layer_alone": 4.05, "with_it": 3.86}, "wavenumbers_cm-1": "958i 116 137 178 240 377 482 531 733 891 1050 1162 1297 1390 1753 2938 3015 3349", "to_the_nearest_spectators_Å": ["H3–H(l) 2.38", "O5–H(l) 2.95"], "structure_Å": "C1 0.00 0.00 2.16; H2 0.60 -1.04 1.29; H3 0.24 1.06 2.30; H4 0.42 -0.57 3.00; O5 -1.44 -0.12 2.16; H6 -1.66 -1.09 2.17; Ru(s) 0.65 0.02 -0.04; Ru(s) -2.04 0.00 -0.11; H(l) -1.37 2.80 2.12; H(l) -4.40 -0.11 2.20"}}, "notes": ["Some of the clean face's values are from a cell of another width."], "doubts": ["The barrier to getting through the layer from the gas has no estimate here, and may be what limits this step."], "run_times": ["a search for a fragment's layers with the learned potential PET-MAD (212 atoms): 4,407 s on 16 vCPUs (AMD EPYC).", "anneals by molecular dynamics, and relaxations with a learned potential, and not DFT (132 atoms): 113 s on one shared H100.", "relaxations with a learned potential, and not DFT (132 atoms): 1 s on one shared H100.", "rev-vdW-DF2 relaxation of a slab in our DFT code, 4 runs (132 atoms): 158 to 423 s each on 16 vCPUs (AMD EPYC).", "a run of our DFT code that needed more memory (132 atoms): 815 s on 16 vCPUs (AMD EPYC).", "rev-vdW-DF2 single point on a slab in our DFT code, with a search for lower electronic states (132 atoms): 463 s on 32 vCPUs (AMD EPYC).", "a search for a fragment's poses with the learned potential PET-MAD (106 atoms): 218 s on 16 vCPUs (AMD EPYC).", "a search for a step's saddles with the learned potential PET-MAD, 2 runs (106 to 138 atoms): 1,549 to 1,890 s each on 16 vCPUs (AMD EPYC).", "a search for a fragment's poses among spectators with the learned potential PET-MAD (138 atoms): 1,007 s on 16 vCPUs (Intel Xeon).", "rev-vdW-DF2 search for a saddle and its ends in our DFT code, with the learned potential PET-MAD choosing the steps (138 atoms): 2,407 s on 16 vCPUs (Intel Xeon).", "r²SCAN+rVV10 single point on a slab in our DFT code, with a search for lower electronic states, 2 runs (132 to 138 atoms): 349 to 777 s each on 16 vCPUs (AMD EPYC, Intel Xeon).", "optB88-vdW single point on a slab in our DFT code, with a search for lower electronic states, 2 runs (132 to 138 atoms): 102 to 203 s each on 16 vCPUs (AMD EPYC, Intel Xeon).", "RPBE single point on a slab in our DFT code, with a search for lower electronic states, 2 runs (132 to 138 atoms): 103 to 130 s each on 16 vCPUs (AMD EPYC, Intel Xeon).", "rev-vdW-DF2 single point on a slab in our DFT code, with a search for lower electronic states, 2 runs (132 to 138 atoms): 83 to 1,777 s each on 16 vCPUs (AMD EPYC, Intel Xeon).", "rev-vdW-DF2 force constants of an adsorbate by finite differences in our DFT code (138 atoms): 1,173 s on 16 vCPUs (AMD EPYC)."]}